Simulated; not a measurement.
{"material": "amorphous Ni₇₂N₂₈", "nominal_atomic_percent": {"N": 28.0, "Ni": 72.0}, "how_its_cells_were_made": "The learned potential PET-MAD-S 1.6 cooled 6 melts of about 100 atoms (starting temperature 1800 to 2100 K) at 41 to 46 K/ps, with its pressure corrected to DFT's, to 45% of their starting temperature, and then to 300 K in a few ps. VASP, in r²SCAN at one k-point, with collinear spin from a ferromagnetic start, then relaxed each glass's atoms and volume at 0 K. Springs keep nitrogen atoms from pairing while a cell is hot, so a real melt might lose that nitrogen as gas. So fast a quench leaves more disorder than a real glass has, and the composition may really crystallise or unmix.", "cell": "Number 5 of 6. One cell's values scatter about the glass's.", "atoms_in_the_cell": {"N": 28, "Ni": 72}, "structure": {"method": "A learned potential's quench, relaxed in r²SCAN by VASP.", "cubic_cell_side_angstrom": 10.093, "positions_angstrom": {"N": [[4.38, 3.32, 3.0], [2.51, 7.46, 1.95], [1.01, 6.48, 8.48], [2.42, 4.99, 0.56], [6.93, 2.89, 0.38], [0.42, 2.07, 2.6], [0.29, 0.33, 7.83], [3.36, 8.85, 8.55], [1.25, 8.88, 4.87], [8.86, 3.03, 6.43], [2.69, 5.76, 5.08], [7.72, 0.67, 4.33], [1.99, 1.54, 0.3], [7.91, 6.9, 9.78], [1.86, 1.58, 5.29], [8.56, 10.0, 0.32], [4.88, 9.97, 2.58], [9.08, 6.37, 5.45], [6.01, 6.49, 6.06], [5.07, 5.88, 9.49], [6.12, 6.54, 2.6], [4.9, 10.03, 6.16], [9.25, 8.07, 3.21], [0.2, 3.31, 9.36], [3.15, 3.71, 7.83], [6.18, 3.02, 6.0], [9.73, 5.15, 2.19], [7.46, 8.81, 7.42]], "Ni": [[7.48, 0.07, 8.75], [6.21, 4.37, 9.71], [9.75, 7.33, 9.44], [4.89, 9.48, 4.4], [7.76, 9.04, 3.73], [5.68, 2.87, 1.7], [9.78, 3.69, 3.21], [9.34, 8.94, 7.45], [1.48, 8.28, 0.72], [1.27, 5.87, 1.79], [1.42, 0.64, 1.83], [2.68, 0.01, 9.69], [3.64, 1.98, 8.27], [7.73, 2.34, 5.09], [7.65, 1.3, 0.96], [2.24, 0.1, 4.13], [3.67, 2.06, 0.51], [3.42, 9.04, 6.73], [3.08, 3.98, 1.89], [9.0, 1.46, 7.42], [6.25, 6.49, 0.75], [7.8, 7.16, 6.48], [1.18, 4.8, 5.16], [5.63, 8.3, 2.29], [5.71, 8.35, 6.45], [7.31, 3.49, 7.46], [2.15, 3.0, 6.51], [1.15, 8.16, 3.14], [8.83, 4.59, 5.47], [7.4, 8.67, 0.63], [9.71, 6.11, 3.71], [1.14, 0.02, 6.25], [0.02, 6.39, 6.96], [6.42, 0.86, 3.07], [0.05, 9.8, 9.57], [9.05, 1.25, 3.24], [10.03, 3.83, 7.63], [5.24, 5.04, 2.98], [0.81, 2.9, 1.0], [1.97, 7.4, 5.6], [4.14, 6.31, 6.02], [4.92, 9.83, 8.62], [8.72, 5.63, 0.81], [6.63, 7.78, 8.69], [5.34, 0.23, 0.84], [3.7, 4.52, 9.38], [9.66, 8.16, 5.13], [2.17, 5.32, 7.54], [7.85, 7.09, 2.48], [3.94, 1.45, 2.87], [5.95, 7.08, 4.32], [3.51, 4.23, 4.5], [4.65, 3.63, 6.83], [9.47, 9.22, 1.75], [5.46, 2.75, 4.35], [4.14, 7.23, 8.59], [1.68, 8.13, 8.22], [0.83, 5.03, 9.6], [5.84, 1.36, 6.92], [3.71, 6.38, 0.91], [8.2, 5.59, 8.52], [1.84, 2.55, 3.68], [8.52, 3.35, 9.7], [6.3, 4.8, 5.4], [7.64, 9.99, 6.01], [3.11, 6.47, 3.43], [0.14, 2.38, 5.37], [5.83, 5.68, 7.71], [3.3, 9.11, 2.16], [5.91, 1.95, 9.29], [1.08, 1.78, 8.75], [3.69, 1.27, 5.72]]}}, "density": {"method": "The volume that VASP's r²SCAN gave after the learned potential's quench.", "known_error": "Against 31 measured amorphous metals it was 3% high on average, and its root-mean-square error in a change was 9%.", "g_per_cm3": 7.46}}